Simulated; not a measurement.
{"formula": "Cm2O2(CN2)", "space_group": "P-3m1", "property": "orbital make-up of the electronic states", "method": {"name": "r²SCAN, with Löwdin's projections of the states", "program": "our DFT code", "known_error": "In our tests on 61 crystals, our DFT code and VASP agreed within 0.05 eV on a centre and 1 point on a share nine times in ten, but another choice of orbitals often changes a share by 10 to 60% of itself, and typically moves a centre by 0.1 eV, or by 0.3 for an early metal's d and 0.7 for a metal's p."}, "notes": ["Our DFT code projects the states on free atoms' orbitals, made orthogonal by Löwdin's method, and our own script averages over energy, so counts and shares are approximate.", "A shell's centre is the mean energy of the middle 80% of its filled states, over all its element's atoms, and its marks are the means around their 10% and 90% points. Its count includes its share of the bonds, so a formally empty shell has one too.", "What a shell has below the lowest energy that is counted, as in the 2s bands of N, O and F, is left out, so its count can be short.", "Energies are from the valence-band top, and states are counted down to −12 eV. A shell may have gaps between its marks, so its centre is a mean and needn't be a level. Weight in a distant band can pull a mark far out, and the centre too.", "In reality the 5f states of Cm are much changed by spin–orbit coupling and by correlation, which are left out, so their figures are only a rough guide.", "The shares of the highest filled and the lowest empty state are means over any states that are degenerate with them. Those within 0.3 eV can differ, since a flatter band nearby can outweigh that state.", "The rest of the states lies in shells that aren't named, such as most elements' outer s, or in no orbital, as between the atoms. At the lowest empty state it is so large that the named shells are a poor description. Most metals' empty p shells aren't projected on, so their neighbours' counts and shares take in part of that weight.", "The d shell of Cm is wide enough to take in part of the neighbours' states, so its weight in the filled states can be too high.", "The remaining notes are on the crystal's structure and ground state.", "Nearly all the compounds of Cm from which the hull is built are copies of like elements' compounds, so a missing competing phase is likelier than usual.", "The gap in r²SCAN is typically 20 to 30% too narrow, by our tests.", "With spin–orbit coupling a gap in r²SCAN is usually too narrow, so it needn't be nearer the real one than the gap without.", "r²SCAN can choose the wrong magnetic order, or give one to a crystal that really has none."], "values": {"filled_shells": {"Cm 6d": {"electrons_per_atom": 1.2, "centre_eV": -3.29, "lower_mark_eV": -5.6, "upper_mark_eV": -0.9}, "Cm 5f": {"electrons_per_atom": 7.1, "centre_eV": -0.97, "lower_mark_eV": -2.3, "upper_mark_eV": -0.3}, "C 2p": {"electrons_per_atom": 1.9, "centre_eV": -4.97, "lower_mark_eV": -5.4, "upper_mark_eV": -4.1}, "O 2p": {"electrons_per_atom": 4.8, "centre_eV": -2.71, "lower_mark_eV": -3.7, "upper_mark_eV": -0.7}, "N 2p": {"electrons_per_atom": 3.9, "centre_eV": -3.37, "lower_mark_eV": -6.0, "upper_mark_eV": -0.4}}, "shares_within_0.3_eV_of_the_valence_band_top_percent": {"Cm 5f": 53, "N 2p": 24, "O 2p": 17, "Cm 6d": 4, "the rest": 2}, "shares_within_0.3_eV_of_the_conduction_band_bottom_percent": {"Cm 5f": 58, "Cm 6d": 29, "O 2p": 4, "C 2p": 1, "N 2p": 1, "the rest": 7}, "shares_of_the_highest_filled_state_percent": {"N 2p": 43, "Cm 5f": 40, "O 2p": 14, "Cm 6d": 1, "the rest": 2}, "shares_of_the_lowest_empty_state_percent": {"Cm 5f": 32, "Cm 6d": 6, "O 2p": 2, "the rest": 60}}, "structure": {"cell": {"a": 3.859, "c": 8.29}, "sites": [["Cm", "2d", "1/3", "2/3", 0.3192], ["C", "1a", 0, 0, 0], ["O", "2d", "1/3", "2/3", 0.6021], ["N", "2c", 0, 0, 0.1482]], "relaxed_in": "r²SCAN", "starting_structure": "a calculated one, made by putting other elements into a structure from the Materials Project or the Crystallography Open Database, with its cell estimated from like compounds, by learned potentials and a fit to DFT's volumes"}, "ground_state": {"method": "r²SCAN", "program": "our DFT code", "energy_above_hull_meV_per_atom": 0, "magnetic_order": "antiferromagnetic"}, "run_times": {"this_property": ["Our DFT code, r²SCAN single point with density of states (14 atoms, 196 k-points, 2,025-point k-mesh for the density of states, spin-polarised): 82 s on 16 vCPUs (Intel Xeon)."]}}